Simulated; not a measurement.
{"formula": "Nb2AuAl", "space_group": "I4/mmm", "property": "relaxed structure and formation energy", "method": {"name": "r²SCAN", "program": "our DFT code", "known_error": "On alloys and other crystals with few anions or none in our tests, it missed measured formation enthalpies by 0.05 eV per atom and volumes by 1.5% on average. Its competing phases and elements may have used one too. Put on one zero, their energies agreed within 0.13 meV per atom in nine of ten, but about one magnetic run in fifty ended in another state."}, "notes": ["A learned potential took the relaxation's first steps, and DFT finished it. No distortion of lower symmetry was looked for, except any that an order of spins or orbitals brings, so the crystal may be unstable against one.", "The values with spin–orbit coupling rest on a further run, with no atom moved. All the others leave it out. In our tests on six compounds, our DFT code and VASP differed by 0.01 eV per atom on average in the coupling's effect on the formation energy.", "The hull is built from a list of measured and predicted phases of these elements, in the same method. Most of those were relaxed by a learned potential and then loosely by DFT, which in a few left the potential's cell as it was.", "In our tests the cohesive energies of 22 transition metals missed by 0.4 eV per atom on average, and a compound carries its elements' errors in proportion.", "The states at the Fermi level are averaged over about 0.1 eV.", "The formation energy is relative to bcc Nb, fcc Au and fcc Al."], "structure": {"cell": {"a": 3.896, "c": 8.861}, "sites": [["Nb", "4d", 0, 0.5, 0.25], ["Au", "2a", 0, 0, 0], ["Al", "2b", 0, 0, 0.5]], "relaxed_in": "r²SCAN", "before_relaxation": {"source": "a guess, made by putting other elements into another crystal's structure, and relaxing or resizing it with learned potentials", "space_group": "Immm", "cell": {"a": 3.843, "b": 3.974, "c": 8.755}, "sites": [["Nb", "4i", 0, 0, 0.2513], ["Au", "2b", 0, 0.5, 0.5], ["Al", "2d", 0.5, 0, 0.5]]}}, "values": {"formation_energy_eV_per_atom": -0.357, "energy_above_hull_meV_per_atom": 0, "cohesive_energy_eV_per_atom": 5.33, "band_gap_eV": 0.0, "states_at_fermi_level_per_eV_per_atom": 0.66, "unenhanced_sommerfeld_coefficient_mJ_per_K2_per_mol_of_atoms": 1.56, "density_g_per_cm3": 10.12, "volume_Å3_per_atom": 16.81, "magnetic_order": "none", "formation_energy_with_spin_orbit_eV_per_atom": -0.383, "band_gap_with_spin_orbit_eV": 0.0, "states_at_fermi_level_with_spin_orbit_per_eV_per_atom": 0.66, "dimensions_of_bonding": 3, "is_polar": false, "nearest_neighbours_Å": {"Au–Al": 2.75, "Nb–Nb": 2.75}, "neighbours": {"Nb": "4 Nb at 2.75 Å, 4 Au at 2.95 Å and 4 Al at 2.95 Å [cuboctahedron]", "Au": "4 Al at 2.75 Å and 8 Nb at 2.95 Å [cuboctahedron]", "Al": "4 Au at 2.75 Å and 8 Nb at 2.95 Å [cuboctahedron]"}, "shortest_distances_of_other_pairs_Å": {"Au–Au": 3.9, "Al–Al": 3.9}, "lowest_mixture_of_other_formulas": [{"formula": "Nb3Au2", "space_group": "I4/mmm", "share_of_atoms": 0.455, "formation_energy_eV_per_atom": -0.193, "structure_is_from": "the Materials Project"}, {"formula": "Nb2AuAl3", "space_group": "P6_3/mmc", "share_of_atoms": 0.409, "formation_energy_eV_per_atom": -0.522, "structure_is_from": "OQMD"}, {"formula": "Nb2Al", "space_group": "P4_2/mnm", "share_of_atoms": 0.136, "formation_energy_eV_per_atom": -0.349, "structure_is_from": "the Materials Project"}], "energy_above_that_mixture_meV_per_atom": -8}, "notes_on_the_results": {"notes": ["The crystal's relaxation began in space group Immm with 4 atoms in the primitive cell, and ended within 0.03 Å of the higher symmetry of space group I4/mmm.", "No other structure of this formula was found to lie lower.", "No lower state came from starting with parallel or opposed spins."]}, "run_times": {"relaxation_and_ground_state": ["The learned potential PET-MAD, first guess at the structure, which DFT may not use (4 atoms): 11 s on 4 vCPUs (Intel Xeon).", "Our DFT code, r²SCAN single point, 11 runs: from 5 s (4 atoms, 480 k-points, light settings) to 25 s (8 atoms, 256 k-points, spin-polarised, light settings) on 4 vCPUs (AMD EPYC), summing to 2.4 min.", "Our DFT code, r²SCAN relaxation (4 atoms, 600 k-points, 8 steps): 16 s on 4 vCPUs (AMD EPYC).", "Our DFT code, r²SCAN relaxation (4 atoms, 3,200 k-points, 4 steps): 13 s on 16 vCPUs (AMD EPYC).", "Our DFT code, r²SCAN single point with band energies (4 atoms, 600 k-points, bands at 503 k-points): 16 s on 4 vCPUs (AMD EPYC).", "Our DFT code, r²SCAN single point with density of states (4 atoms, 2,025 k-points): 18 s on 4 vCPUs (AMD EPYC).", "Our DFT code, r²SCAN+SOC single point with density of states (4 atoms, 2,025 k-points): 17 s on 16 vCPUs (AMD EPYC).", "Together these used 22 vCPU-minutes."]}}